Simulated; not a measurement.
{"formula": "ScMg5Ag6", "space_group": "Immm", "property": "optical response and colour of a metal", "method": {"name": "r²SCAN", "program": "dft", "known_error": "In our tests on 21 metals, its reflectance near 633 nm missed the measured one by 4 percentage points in the median, but by 19 to 28 in copper, TiN and AuAl₂, and in an earlier test by 38 in VN."}, "notes": ["The spectrum is that of independent particles, without local fields or spin–orbit coupling. The free electrons' damping isn't calculated, but taken as 0.1 eV. The transitions between bands are smeared by 0.1 eV, and their lifetimes, which would smooth peaks and dips, are left out.", "A reflectance is a flat surface's at normal incidence, and the colour is that of its mirror reflection in daylight. They and ε are means over polarisations. The film is free-standing and has that mean ε, and the sunlight is AM1.5G. The sphere is far smaller than the wavelength, and a value for a range is a mean over photon energy.", "r²SCAN puts the filled d bands of Ag too high, so any transitions from them begin too low, in a true metal by some tenths of an eV.", "The lowest plasmon is taken as the first energy at which ε₁ rises through zero with an ε₂ under 2, or under 5 if that zero is sharp. The strongest peak of energy loss can lie far higher. Over 8 eV ε₁ often grazes zero, so the plasmon can be many eV wide, and another zero could have counted. Its energy hasn't been tested against measurement."], "values": {"unscreened_plasma_energy_of_free_electrons_eV": 5.31, "least_unscreened_plasma_energy_over_polarisations_eV": 4.84, "polarisation_of_plasmon_and_onset": "along b", "lowest_plasmon_eV": 8.7, "interband_onset_eV": null, "reflectance_percent": {"450 nm": 74, "550 nm": 74, "633 nm": 73, "650 nm": 74}, "permittivity_at_633_nm": {"ε1": -16, "ε2": 13}, "interband_ε2": {"0.5 eV": 121, "0.75 eV": 62, "1 eV": 48, "1.25 eV": 32, "1.5 eV": 22, "2 eV": 12, "3 eV": 5.1, "5 eV": 3.3}, "plasmonic_quality_−ε1/ε2_at_633_nm": 1.2, "colour_CIELAB": {"L*": 89, "a*": -1, "b*": 0, "C*": 1}, "sunlight_absorbed_by_an_opaque_piece_percent": 23, "daylight_through_a_10_nm_film_percent": 28, "width_of_hyperbolic_range_eV": 0.0, "absorption_of_a_small_sphere_in_water_um2_per_um3": {"400 to 700 nm": 19, "700 to 1350 nm": 2.9}, "mean_interband_ε2_from_800_to_2500_nm": 50}, "structure": {"cell": {"a": 4.723, "b": 6.642, "c": 14.099}, "sites": [["Sc", "2a", 0, 0, 0], ["Mg", "2d", 0.5, 0, 0.5], ["Mg", "4i", 0, 0, 0.3338], ["Mg", "4j", 0.5, 0, 0.1652], ["Ag", "4h", 0, 0.2492, 0.5], ["Ag", "8l", 0, 0.2524, 0.168]], "relaxed_in": "r²SCAN", "starting_structure": "a calculated one from the Alexandria database"}, "ground_state": {"method": "r²SCAN", "program": "dft", "energy_above_hull_meV_per_atom": 21, "magnetic_order": "none"}, "notes_on_the_results": {"notes": ["The free electrons' plasma energy is 5.31 eV (5.5 along a, 5.6 along b and 4.8 along c). The plasmon is given for light polarised along b, where the crystal conducts best. With the transitions between bands, the lowest plasmon lies at 8.70 eV, where that polarisation's ε₁ rises through zero and ε₂, with the free electrons' part, is 1.2.", "For light polarised along b, the ε₂ of the transitions between bands is already over 1 at 0.3 eV, the lowest energy that is looked at, so no onset is given. A clear window, in which it stays under 1 just above the plasmon, is looked for only where the plasmon lies under 5 eV.", "At 633 nm, by axis, ε is −6.0 + 13i along a, −19 + 13i along b and −22 + 12i along c. Depending on the polarisation, it reflects 58% along a, 79% along b and 83% along c, a contrast of 25 points.", "The absorption of a small sphere of it in water has no strong, clear peak between 0.5 and 5 eV, but rises to 148 μm² per μm³ by 5 eV. The sphere's plasmon needs ε₁ near −3.5 and a small ε₂."]}, "run_times": {"this_property": ["r²SCAN single point with independent-particle optics (12 atoms, 243 k-points, 160 bands, k·p interpolation between the k-points): 2.0 min on 4 vCPUs (AMD EPYC)."]}}